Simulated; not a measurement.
{"fragment": "CH3C(C)NC", "formula": "C4H3N", "covered_by": "AlCl*, 3 in the cell, or 3.3 a nm²", "face": "CoAl(110)", "about": "Part of a network of reactions for the thermal atomic layer deposition of CoAl on itself. The slab was cut from the crystal at rev-vdW-DF2's lattice (a = 2.839 Å), and is 6.2 Å thick, with its lowest 50% of atoms held and Al and Co outermost. It's the face that NiAl and RhAl have lowest in rev-vdW-DF2, and its surface energy is 5% above that of CoAl's own lowest, (210), at the middle of the film's range of chemical potentials. In rev-vdW-DF2's tests of this slab with Cl, CO and an adatom, a finer k-mesh than the energies' moved an energy of adsorption by up to 0.02 eV (0.8%), a wider cell (where the site was the same) by 0.006 eV (0.3%), and more held layers by 0.04 eV (1.9%), where the percentages are of those energies' mean size. The clean slab has no moment in rev-vdW-DF2, but r²SCAN+rVV10 has a magnetic state that is 41 meV an atom lower, which isn't used.", "method": "Plane-wave PAW DFT in our DFT code. rev-vdW-DF2 made the structures and vibrations, from starts that learned potentials proposed, and r²SCAN+rVV10, optB88-vdW and RPBE are single points on those structures. optB88-vdW is close kin to rev-vdW-DF2, so their agreement shows little. RPBE has no dispersion, so it binds large fragments too weakly, to the slab and to each other. A star marks what is adsorbed. Energies are electronic, with no zero-point energy unless they say so. PET-MAD ran with D3 dispersion. The slab is Al32Co32, with its lowest 32 atoms held, in a cell of 0.91 nm² by 22.5 Å, with a dipole correction. Its k-mesh is 2×2 shifted for structures and 3×3 shifted for energies, which are extrapolated from a Gaussian smearing of 0.2 eV. Each energy had a search for lower electronic states. rev-vdW-DF2's also tested for a magnet, and the other methods have spin only where it found one. In a bond or a structure the slab's atoms are marked (s) and the layer's (l), and z is from the slab's highest atom under the layer alone. Atoms count as bonded within 1.22 times the sum of their covalent radii plus 0.1 Å, and hollows of different stacking aren't told apart. Wavenumbers are with the slab held still, so by the reduced mass the stretch of a bond to one of its atoms is too low, by up to about half where that atom is much the lighter. The layer is held still too, so the stretch of a heavy atom's bond to one of its light atoms can be several times too low. The layer's copies are spectators, and whatever the equation names is added to them. Every structure has that same count, which stay whole on the slab but are arranged anew, and its energy is taken against the layer alone, as its own search arranged it, which needn't be the lowest way. What is added can squeeze the spectators into the rest of a small cell, which can cost more than on a wide face at this coverage. Only a metal atom that is added, bare or in a complex, may bond to spectators, and not if one of its ligands is their like. Any other bond to one counts as another species, and so as another step. Whether such a layer would form, or last at a process's temperature, isn't tested here.", "the_layer_alone_in_rev-vdW-DF2": {"copies_by_their_bonds": {"Al to 2 Al and 2 Co": 3}}, "known_errors": ["Against 9 binding energies of H, O and small molecules on Ru, Rh and Ir, derived from measurements, the mean absolute error was 0.33 eV (29% of the mean size) in rev-vdW-DF2, 0.49 (43%) in r²SCAN+rVV10, 0.33 (29%) in optB88-vdW and 0.29 (25%) in RPBE. In rev-vdW-DF2, all of them were too strong. RPBE's error is mostly that of NH₃ and two alkanes, which it binds too weakly or not at all. In rev-vdW-DF2, 7 differences between them of over 0.2 eV (0.61 on average) were 25% off, and 100% had the right sign. So rev-vdW-DF2 missed our pass mark (0.2 eV and 25%, with differences under 50% off and 85% right in sign). Trends between faces are barely tested. No measured case had a halogen, a precursor or a large ligand, or was on Mo or a compound.", "That check is of clean faces. Among spectators only two values were checked, water's binding among O on Ru and CO's barrier to burning among O on Rh (with 0.44 of a layer, against the measured 0.5), and the mean absolute error was 0.18 eV (20% of the mean size) in rev-vdW-DF2, 0.33 (37%) in r²SCAN+rVV10, 0.18 (21%) in optB88-vdW and 0.27 (30%) in RPBE. These are too few for a pass.", "A lower arrangement may exist. A fragment that is no step's reactant has seldom had such a start.", "Of 161 random states and tops on covered faces, a search twice as long from another seed found one lower by over 0.1 eV for 29 (18%), by 1.12 eV at most, and only a higher one for 25. It found one for 1 of the 2 that had none.", "In 14 random cases with no spin in the narrower cells, VASP's r²SCAN+rVV10 gave the saddles' heights over their two ends within 0.008 eV of this program's on average (1.0% of their mean size), and 0.04 eV at worst."], "search": "The learned potential PET-MAD relaxed 72 starts, and then 48 changes to the lowest. Some were set aside, as it bonded to a spectator (19 starts); a spectator broke up (14 starts). Another learned potential relaxed the lowest again. DFT relaxed 5 of the proposed structures.", "reaction": "4 CH4(g) + NH3(g) → CH3C(C)NC* + 8 H2(g)", "its_energy_eV": {"covered": {"rev-vdW-DF2": 4.42, "r²SCAN+rVV10": 4.9, "optB88-vdW": 4.45, "RPBE": 6.01, "range": "1.59 eV, 32% of their mean size (0.48 eV without RPBE)", "signs": "agree"}, "clean": {"rev-vdW-DF2": 4.57, "r²SCAN+rVV10": 5.21, "optB88-vdW": 4.6, "RPBE": 5.9}}, "rise_from_the_clean_face_eV": {"rev-vdW-DF2": -0.15, "r²SCAN+rVV10": -0.3, "optB88-vdW": -0.15, "RPBE": 0.11, "range": "0.41 eV, 231% of their mean size (0.15 eV without RPBE)", "signs": "differ, but only by RPBE's"}, "in_rev-vdW-DF2": {"bonded": "C to 2 Al and 2 Co (×2)", "bonded_on_the_clean_face": "C to 2 Al and 2 Co (×2)", "bonds_to_the_slab_Å": {"C1–Co(s)": [1.86, 1.97], "C1–Al(s)": [2.39, 2.46], "C4–Co(s)": [1.88, 1.96], "C4–Al(s)": [2.25, 2.39]}, "own_bonds_Å": {"C1–N2": 1.29, "N2–C3": 1.38, "C3–C4": 1.4, "C3–C5": 1.49, "C5–H6": 1.1, "C5–H7": 1.1, "C5–H8": 1.1}, "bader_charge_e": -1.61, "bader_charges_e": {"C1": -0.1, "N2": -1.15, "C3": 0.4, "C4": -0.91, "C5": 0.03, "H6": 0.04, "H7": 0.02, "H8": 0.04}, "work_function_eV": {"the_layer_alone": 5.8, "with_it": 5.47}, "wavenumbers_cm-1": "43 119 132 169 213 274 358 377 440 529 537 619 894 987 996 1189 1333 1354 1406 1416 1442 2940 2993 3034", "to_the_nearest_spectators_Å": ["C1–Al(l) 3.10", "H6–Cl(l) 3.11", "C1–Al(l) 4.14"], "structure_Å": "C1 0.00 0.00 1.17; N2 -0.35 -0.45 2.33; C3 -1.17 -1.57 2.36; C4 -1.50 -2.09 1.11; C5 -1.57 -2.13 3.69; H6 -2.06 -1.36 4.30; H7 -2.26 -2.98 3.55; H8 -0.69 -2.48 4.24; Al(s) -1.61 1.29 -0.04; Al(s) 1.77 -1.09 -0.15; Co(s) 0.83 1.15 -0.03; Co(s) -0.67 -1.07 -0.34; Al(s) -3.11 -1.08 -0.09; Al(s) 0.20 -3.39 0.03; Co(s) -2.20 -3.29 -0.16; Al(l) 1.78 2.48 1.74; Cl(l) -4.54 0.47 3.83; Al(l) 3.32 -2.41 1.75"}, "doubts": ["Some of these results are doubtful; see the notes after them."], "notes_on_the_results": {"doubts": ["CH3C(C)NC* on the clean face has a moment, but r²SCAN+rVV10 would make the whole slab a magnet. So that method ran without spin, and its energy includes rev-vdW-DF2's change with spin, of -0.01 eV.", "CH3C(C)NC* on the clean face had the program's warning on its electronic state: unconfirmed state."]}, "run_times": ["a search for a fragment's layers with the learned potential PET-MAD (84 atoms): 1,362 s on 16 vCPUs (AMD EPYC).", "anneals by molecular dynamics, and relaxations with a learned potential, and not DFT (70 atoms): 102 s on one shared H100.", "relaxations with a learned potential, and not DFT, 2 runs (70 to 78 atoms): 1 to 2 s each on one shared H100.", "rev-vdW-DF2 relaxation of a slab in our DFT code, 10 runs (70 to 78 atoms): 38 to 103 s each on 16 vCPUs (AMD EPYC, Intel Xeon).", "rev-vdW-DF2 single point on a slab in our DFT code, with a search for lower electronic states, 4 runs (70 to 78 atoms): 32 to 762 s each on 16 vCPUs (AMD EPYC, Intel Xeon).", "a search for a fragment's poses with the learned potential PET-MAD (72 atoms): 450 s on 16 vCPUs (AMD EPYC).", "a search for a fragment's poses among spectators with the learned potential PET-MAD (78 atoms): 239 s on 16 vCPUs (AMD EPYC).", "r²SCAN+rVV10 single point on a slab in our DFT code, with a search for lower electronic states, 2 runs (70 to 78 atoms): 104 to 210 s each on 16 vCPUs (AMD EPYC, Intel Xeon).", "optB88-vdW single point on a slab in our DFT code, with a search for lower electronic states, 2 runs (70 to 78 atoms): 36 to 40 s each on 16 vCPUs (AMD EPYC).", "RPBE single point on a slab in our DFT code, with a search for lower electronic states, 2 runs (70 to 78 atoms): 24 to 76 s each on 16 vCPUs (AMD EPYC, Intel Xeon).", "rev-vdW-DF2 force constants of an adsorbate by finite differences in our DFT code, 2 runs (78 atoms): 289 to 783 s each on 16 vCPUs (AMD EPYC, Intel Xeon)."]}